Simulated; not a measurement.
{"material": "amorphous Hf₈₆La₁₄ oxide", "family": "amorphous high-κ oxides", "design": {"base": "Hf", "second": "La", "second_percent": 14, "third": null, "third_percent": 0, "fourth": null, "fourth_percent": 0, "nitrogen": 0}, "nominal_atomic_percent": {"Hf": 29.35, "La": 4.78, "O": 65.87}, "method": "One cell of this glass, which learned potentials quenched from the melt and DFT then relaxed. One cell's values scatter about the glass's. Springs kept the hot anions from pairing. So fast a quench leaves more disorder than a real glass has, and the composition may really crystallise or unmix. VASP then calculated the cells in r²SCAN+rVV10 at one k-point, without spin. A learned potential proposes how the ions follow a strain or a field, and directions in which it slides are pinned. That can leave one cell's modulus a fifth too high. The moduli are Voigt's averages, an upper bound. Neighbours are counted within 1.32 times the cation's usual distance to its three nearest anions, and their means are over the cations. The mean bond length averages each kind of bond's median. The formation energy is from the elements' crystals and molecules, with no correction. The electrons' responses are plain r²SCAN's. The spectrum is of independent electrons on a finer mesh, with the empty bands raised by HSE06's shift. Tauc's line is fitted where α is 30,000 to 200,000 per cm, and no gap is given where it ends well below the cells' lowest transitions. The index is at 633 nm, from ε∞ in a finite field, with that spectrum's dispersion.", "check_against_measurements": {"summary": "Against measurements on dense films and bulk glasses of oxides and oxynitrides, this method's mean error, and its root-mean-square error in a change, were: density 1% low and 5% (45 cases); Young's modulus 18% low and 21% (29 cases); index 1% high and 3% (34 cases); dielectric constant κ 3% low and 37% (76 cases); Tauc gap 13% low and 23% (31 cases, and 1 with no value). Over amorphous materials of all sorts, they were 1% high and 2% for 50 bond lengths, and 1% high and 13% for 53 coordination numbers. No formation energy or thermal conductivity was compared.", "properties": {"density": {"bar": "met", "least_change_taken_as_resolved": "12%"}, "Young's modulus": {"bar": "missed, with an error in a change of 21% (23% among films), against a bar of 11% and 64% for predicting no change", "least_change_taken_as_resolved": "26%"}, "refractive index": {"bar": "missed, with an error in a change of 4.1% among films, against a bar of 3.5% and 19% for predicting no change", "least_change_taken_as_resolved": "7%"}, "dielectric constant κ": {"bar": "missed, with an error in a change of 37% (45% among films), against a bar of 15% and 90% for predicting no change", "least_change_taken_as_resolved": "57%"}, "Tauc gap": {"bar": "missed, with an error in a change of 23%, against a bar of 9% and 39% for predicting no change", "least_change_taken_as_resolved": "26%"}, "mean bond length": {"bar": "missed, with an error in a change of 2.7% among films, against a bar of 2% and 22% for predicting no change", "least_change_taken_as_resolved": "4%"}, "mean coordination number": {"bar": "missed, with an error in a change of 13% (15% among films), against a bar of 10% and 69% for predicting no change", "least_change_taken_as_resolved": "17%"}}}, "atoms_in_the_cell": {"Hf": 29, "La": 4, "O": 64}, "density_g_per_cm3": 9.312, "youngs_modulus_gpa": 143.028, "mean_coordination": 6.818, "mean_bond_length_angstrom": 2.183, "formation_energy_ev_per_atom": -3.771, "bulk_modulus_gpa": 117.889, "shear_modulus_gpa": 55.104, "failures": [], "structure_from_the_learned_potential": {"cubic_cell_side_angstrom": 10.673, "positions_angstrom": {"Hf": [[10.614, 0.368, 1.487], [1.432, 4.772, 8.972], [9.894, 7.933, 2.743], [2.184, 9.536, 4.091], [8.173, 4.328, 5.483], [4.237, 4.647, 4.288], [4.986, 7.941, 6.204], [10.056, 2.383, 7.954], [4.305, 4.635, 0.08], [2.13, 6.281, 2.206], [5.131, 4.65, 7.494], [2.138, 1.762, 9.433], [7.518, 10.022, 1.356], [1.469, 9.601, 7.749], [0.388, 7.687, 10.335], [9.809, 4.215, 2.653], [4.932, 0.567, 3.838], [8.795, 5.407, 8.508], [6.761, 2.94, 2.797], [9.008, 9.876, 9.183], [4.606, 10.43, 8.458], [2.608, 2.24, 6.1], [3.447, 7.246, 9.073], [5.186, 8.011, 2.8], [2.962, 9.816, 0.68], [6.477, 7.856, 9.74], [7.079, 5.796, 1.366], [8.297, 8.16, 6.169], [7.118, 0.823, 6.7]], "La": [[7.057, 2.265, 10.059], [2.335, 2.631, 2.262], [0.745, 6.372, 5.693], [9.735, 1.045, 4.629]], "O": [[1.186, 7.853, 3.501], [10.489, 2.223, 2.323], [5.384, 7.049, 8.103], [0.576, 1.818, 6.218], [6.463, 4.269, 4.405], [9.279, 8.596, 0.174], [7.628, 6.145, 10.064], [6.878, 1.259, 1.687], [4.145, 8.733, 4.481], [0.25, 6.78, 1.454], [1.757, 6.665, 7.882], [8.999, 6.278, 6.637], [0.455, 2.964, 9.594], [4.438, 3.368, 6.129], [5.097, 6.465, 10.648], [2.337, 3.157, 7.883], [10.421, 5.911, 9.604], [6.741, 8.02, 1.244], [8.188, 3.996, 1.476], [8.458, 0.983, 8.351], [4.585, 8.895, 9.922], [3.849, 0.652, 10.178], [0.885, 0.189, 3.429], [8.52, 2.522, 6.354], [8.611, 10.182, 6.159], [2.254, 6.27, 10.592], [1.657, 0.905, 0.596], [3.334, 0.588, 5.063], [1.285, 9.22, 5.838], [2.727, 3.379, 10.553], [3.469, 8.03, 1.787], [3.57, 5.219, 8.757], [9.051, 0.51, 0.247], [10.468, 8.655, 8.421], [10.59, 4.409, 7.484], [2.862, 0.596, 7.768], [3.58, 4.756, 2.094], [8.634, 3.52, 9.02], [4.746, 2.469, 3.224], [5.683, 6.152, 2.898], [3.486, 8.769, 7.495], [0.983, 9.256, 1.2], [8.546, 2.951, 3.808], [8.661, 6.305, 2.525], [2.069, 8.817, 9.644], [9.64, 7.908, 4.718], [9.139, 9.884, 2.619], [2.489, 3.425, 4.513], [5.888, 3.985, 1.204], [5.881, 9.766, 6.903], [2.754, 6.042, 4.141], [0.42, 0.518, 8.658], [6.976, 9.929, 10.024], [7.097, 4.776, 7.198], [9.932, 4.894, 4.555], [7.898, 8.297, 8.264], [5.792, 1.342, 8.125], [6.589, 1.198, 4.795], [4.604, 5.959, 5.893], [5.483, 3.756, 9.309], [6.12, 9.813, 2.899], [3.455, 10.595, 2.488], [6.68, 7.794, 5.158], [1.031, 4.556, 2.253]]}}, "structure_relaxed_by_dft": {"cubic_cell_side_angstrom": 10.64, "positions_angstrom": {"Hf": [[10.578, 0.371, 1.476], [1.419, 4.75, 8.964], [9.858, 7.907, 2.704], [2.178, 9.493, 4.053], [8.156, 4.337, 5.459], [4.237, 4.625, 4.266], [4.948, 7.92, 6.196], [10.026, 2.375, 7.917], [4.288, 4.606, 0.09], [2.131, 6.267, 2.202], [5.116, 4.641, 7.479], [2.129, 1.748, 9.404], [7.484, 9.981, 1.361], [1.476, 9.561, 7.722], [0.392, 7.66, 10.299], [9.778, 4.233, 2.619], [4.913, 0.562, 3.835], [8.773, 5.395, 8.468], [6.742, 2.911, 2.813], [8.979, 9.852, 9.155], [4.616, 10.408, 8.442], [2.601, 2.229, 6.082], [3.44, 7.219, 9.054], [5.218, 7.96, 2.862], [2.975, 9.768, 0.677], [6.468, 7.825, 9.714], [7.037, 5.749, 1.346], [8.231, 8.151, 6.113], [7.101, 0.852, 6.664]], "La": [[7.053, 2.261, 10.057], [2.327, 2.606, 2.264], [0.739, 6.367, 5.664], [9.696, 1.042, 4.594]], "O": [[1.162, 7.809, 3.481], [10.439, 2.219, 2.289], [5.373, 7.02, 8.085], [0.57, 1.799, 6.191], [6.434, 4.248, 4.413], [9.238, 8.572, 0.193], [7.628, 6.132, 10.027], [6.833, 1.242, 1.691], [4.116, 8.724, 4.486], [0.239, 6.726, 1.442], [1.754, 6.679, 7.874], [8.933, 6.272, 6.587], [0.441, 2.957, 9.573], [4.427, 3.34, 6.133], [5.114, 6.42, 10.625], [2.296, 3.146, 7.861], [10.394, 5.887, 9.584], [6.719, 7.981, 1.263], [8.152, 3.956, 1.447], [8.427, 0.978, 8.315], [4.573, 8.856, 9.912], [3.857, 0.654, 10.149], [0.898, 0.213, 3.402], [8.499, 2.522, 6.329], [8.58, 10.161, 6.129], [2.261, 6.276, 10.578], [1.659, 0.87, 0.578], [3.313, 0.577, 5.05], [1.293, 9.169, 5.809], [2.703, 3.368, 10.521], [3.487, 8.018, 1.831], [3.545, 5.192, 8.734], [9.008, 0.507, 0.237], [10.439, 8.626, 8.411], [10.547, 4.417, 7.458], [2.867, 0.594, 7.742], [3.571, 4.738, 2.095], [8.612, 3.515, 8.984], [4.718, 2.472, 3.235], [5.658, 6.081, 2.887], [3.486, 8.749, 7.484], [0.977, 9.202, 1.215], [8.537, 2.978, 3.794], [8.63, 6.258, 2.504], [2.065, 8.804, 9.623], [9.578, 7.914, 4.68], [9.106, 9.865, 2.614], [2.474, 3.422, 4.507], [5.859, 3.938, 1.212], [5.875, 9.739, 6.864], [2.764, 6.041, 4.138], [0.419, 0.516, 8.624], [6.938, 9.899, 9.99], [7.082, 4.751, 7.177], [9.924, 4.902, 4.527], [7.871, 8.28, 8.22], [5.777, 1.358, 8.09], [6.598, 1.232, 4.74], [4.597, 5.941, 5.879], [5.476, 3.75, 9.288], [6.112, 9.777, 2.914], [3.449, 10.591, 2.475], [6.613, 7.781, 5.071], [1.044, 4.539, 2.258]]}}, "run_times": ["melt and quench on the learned potential PET-MAD-S 1.6 (with VASP's single points, to correct its pressure), 5 runs (97 to 102 atoms): 3,233 to 7,321 s each on 4 vCPUs (AMD EPYC, Intel Xeon).", "r²SCAN+rVV10 relaxation in VASP, 6 runs (97 to 102 atoms): 365 to 2,176 s each on 16 vCPUs (AMD EPYC, Intel Xeon).", "r²SCAN response to a field in VASP, 4 runs (97 to 102 atoms): 1,762 to 3,338 s each on 16 vCPUs (AMD EPYC, Intel Xeon).", "r²SCAN+rVV10 force constants in VASP, 4 runs (97 to 102 atoms): 677 to 1,213 s each on 16 vCPUs (AMD EPYC, Intel Xeon).", "r²SCAN+rVV10 elastic constants in VASP, 6 runs (97 to 102 atoms): 1,070 to 2,039 s each on 16 vCPUs (AMD EPYC).", "HSE06 levels in VASP, 4 runs (97 to 102 atoms): 234 to 389 s each on 16 vCPUs (AMD EPYC, Intel Xeon).", "r²SCAN optical spectrum in VASP, 4 runs (97 to 102 atoms): 599 to 1,291 s each on 16 vCPUs (AMD EPYC, Intel Xeon).", "melt and quench on the learned potential PET-MAD-S 1.6 (100 atoms): 3,372 s on 4 vCPUs (Intel Xeon)."]}